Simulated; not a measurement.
{"property": "XPS core-level shifts at a defect", "host": "hexagonal La₂O₃", "formula": "La2O3", "space_group": "P-3m1", "defect": "Y on a site of La next to a vacancy of O", "symbol": "Y_La–v_O(+2)", "charge": 2, "series": ["Core-level shifts of Y in hexagonal La₂O₃", "Core-level shifts of the host's atoms around a guest on a site of La next to a vacancy of O in hexagonal La₂O₃"], "method": "Every value is calculated by DFT, and not measured, in the plane-wave PAW program VASP 6.6.1. The cell has 120 sites, on a lattice from r²SCAN in our DFT code, with one mean-value k-point, a cutoff of 410 eV and the PAW files La, O and Y_sv. The start is the lowest state of this charge in an earlier search of many sites, shapes and spins, in r²SCAN and HSE06. Its relaxation is in the meta-GGA r²SCAN, as a closed shell. That state's bonds, charges and core levels are used to choose at most three atoms, within 5.5 Å of the defect. On that structure, r²SCAN, the screened hybrid HSE06 and the GGA PBEsol give each one's binding energy as the difference of two total energies (ΔSCF), without and with a whole core hole. Its electron leaves the cell, the valence electrons relax, and the atoms and the other core electrons are held. The hole has no spin, and there is no spin–orbit coupling. Such an energy holds a constant of the PAW file, so only its shift is given, from a reference in the same supercell. Our own code aligns each cell with the perfect one by its far atoms' core levels, and takes out the potential of a charged defect's images, as Kumagai and Oba's point charges (Phys. Rev. B 89, 195205) in the crystal's calculated static permittivity. Bader charges are from critic2, with the smooth valence density summed in the whole density's basins, so they can differ from all-electron ones. The warm-ups start from neutral atoms' density, which in a charged cell draws a harmless warning from VASP's mixer (BRMIX).", "definitions": "A positive shift is to a higher binding energy. It's that between two peaks of one sample, with one Fermi level, in the limit of few defects. A defect that moves the Fermi level also moves all the peaks together, which isn't counted. A charged defect's own potential is counted, with no screening by free carriers or by a nearby defect of the other sign. The initial-state part is from the Kohn–Sham core level in the ground state, and the screening part is the rest, which is negative where the electrons screen the hole better than at the reference. The final state is the one that an SCF with a closed shell reached, and there are no satellites, widths or intensities. Few atoms lie beside a dilute defect, so a shift doesn't show that its peak could be seen. A small v is a vacancy.", "lab_check": "This method missed its lab check, whose mark was a mean miss of 25%. On 36 shifts of a host's atom with one or two known bonds changed, r²SCAN's mean miss was 0.63 eV, or 56% of the measured shifts' mean size (59% in HSE06 and 52% in PBEsol). Of the 34 that were measured at 0.3 eV or more, it gave 33 the right sign and 1 almost no shift, but it gave the smaller shift of Si–H in silicon the wrong sign. All are lines of O, C, Si, Ge or As, so no metal's line was checked, and none was measured at a lone defect in a bulk crystal. They are of the same bond at a surface, at an interface or in a film, where its strain, screening and charge differ. Our shift was too large in 13 of the 14 where our defect was charged (mostly O–H), and too small in 15 of the 22 where it was neutral. On 6 shifts between two forms of a guest, mostly in heavily doped or implanted samples, r²SCAN's mean miss was 2.55 eV (89%), with every sign right. Most of that miss is from two shifts in SiO₂ between forms of opposite charge, which it made about 2.5 times too large.", "known_error": "In our tests in r²SCAN, a cell about twice as large moved 35 shifts at 16 charged defects by a mean 0.02 eV (1.5% of their mean size) and at most 0.08, and 12 shifts at 6 neutral ones by a mean 0.04 eV (6%) and at most 0.15, at a deep defect in silicon. A cutoff of 600 eV with harder PAW files for the light elements moved 20 shifts by a mean 0.01 eV (0.7%). Like atoms' core levels in the perfect cells differ by up to 0.04 eV, and mostly by under 0.01, so a shift of under 0.1 eV means little. Searching 61 defects again, with three times the random moves, found a lower state at 7 of their 183 stable charges (4%).", "lines": [{"line": "Y 3d", "atom": "Y1", "which": "the defect's own Y", "neighbours_in_r²SCAN": "6 O at 2.26 to 2.39 Å", "Bader_charge_in_r²SCAN_e": 2.19, "against": "the line of Y_La(0) in the same crystal", "shift_eV": {"r²SCAN": -0.11, "HSE06": -0.11, "PBEsol": -0.1}, "agreement_between_methods": "The three methods don't settle the sign, as at least one is within 0.1 eV of zero. They span 0.01 eV, or 9% of their mean size.", "parts_in_r²SCAN_eV": {"initial_state": -0.18, "screening": 0.07}, "alignment_and_images_included_in_r²SCAN_eV": 0.17, "reference_sites_in_r²SCAN": [{"neighbours": "7 O at 2.25 to 2.69 Å", "Bader_charge_e": 2.19}]}, {"line": "O 1s", "atom": "O5", "which": "the O whose bonds the defect changes most, or one of several such, which is on or near a site of its own, 2.4 Å from the nearest part of the defect", "neighbours_in_r²SCAN": "1 Y at 2.39 Å and 5 La at 2.67 to 3.03 Å", "Bader_charge_in_r²SCAN_e": -1.45, "against": "the line of O on the same kind of site in the perfect crystal", "shift_eV": {"r²SCAN": 0.28, "HSE06": 0.27, "PBEsol": 0.26}, "shift_from_the_mean_line_of_all_its_sites_eV": {"r²SCAN": 0.02, "HSE06": 0.01, "PBEsol": 0.0}, "agreement_between_methods": "The three methods agree on the sign. They span 0.02 eV, or 7% of their mean size.", "parts_in_r²SCAN_eV": {"initial_state": 0.21, "screening": 0.07}, "alignment_and_images_included_in_r²SCAN_eV": 0.04, "reference_sites_in_r²SCAN": [{"is_this_atom's": true, "share": 0.33, "neighbours": "6 La at 2.73 Å", "Bader_charge_e": -1.44, "shift_from_the_mean_eV": -0.26}, {"share": 0.67, "neighbours": "4 La at 2.37 to 2.45 Å", "Bader_charge_e": -1.36, "shift_from_the_mean_eV": 0.13}]}], "structure_in_r²SCAN": {"shape": "One Y lies on a 7-fold site of La, with 6 O at 2.26 to 2.39 Å. A 4-fold site of O is empty, 2.65 Å from the Y. The empty site of O is of kind 2 of 2, which has 4 La at 2.37 to 2.45 Å in the perfect crystal.", "largest_force_eV_per_Å": 0.03, "nearest_and_most_shifted_atoms": {"columns": "atom, x, y and z (Å from the defect's middle), Bader charge (e), and initial-state shift (eV; La 3d, O 1s and Y 3d) from its own site in the perfect crystal, or for one of the defect's own atoms from its reference", "rows": ["Y1 0.000 -0.006 1.327 +2.19 -0.18", "O2 0.000 -1.998 0.253 -1.40 +0.21", "O3 -1.727 0.996 0.257 -1.40 +0.20", "O4 1.728 0.995 0.257 -1.40 +0.20", "O5 0.000 2.027 2.585 -1.45 +0.21", "O6 -1.768 -1.029 2.575 -1.44 +0.21", "O7 1.768 -1.030 2.576 -1.44 +0.21", "La8 0.000 -2.368 -2.100 +2.06 +0.15", "La9 -2.066 1.186 -2.096 +2.06 +0.12", "La10 2.065 1.187 -2.096 +2.06 +0.12", "O11 0.000 2.034 -3.294 -1.43 +0.32", "O12 1.785 -1.023 -3.320 -1.43 +0.31", "O13 -1.784 -1.021 -3.321 -1.43 +0.31", "O14 0.001 -0.043 4.928 -1.35 +0.06", "La15 -1.936 1.101 4.170 +2.10 +0.00", "La16 1.938 1.101 4.170 +2.10 +0.00", "La17 -1.898 -3.340 1.081 +2.10 +0.30", "La18 1.896 -3.342 1.082 +2.10 +0.30", "La19 -1.946 3.306 1.085 +2.10 +0.31", "La20 1.950 3.306 1.085 +2.10 +0.31", "La21 0.001 4.508 -1.968 +2.09 +0.31"]}, "references": {"Y_La(0)": "One Y lies on a 7-fold site of La, with 7 O at 2.25 to 2.69 Å."}, "primitive_cell_Å": ["3.9352 0.0000 0.0000", "-1.9676 3.4080 0.0000", "0.0000 0.0000 6.1270"], "supercell_matrix": [[2, 4, 0], [2, -2, 0], [-1, -2, -2]], "nearest_image_Å": 13.6}, "run_times": ["r²SCAN relaxation in VASP, with core levels and a triplet's single point, 2 runs (119 to 120 atoms): 2,207 to 2,440 s each on 16 vCPUs (AMD EPYC).", "r²SCAN relaxation of the perfect cell in VASP, with core levels (120 atoms): 1,021 s on 16 vCPUs (AMD EPYC).", "r²SCAN single point in VASP, and its Bader charges in critic2, 3 runs (119 to 120 atoms): 481 to 1,369 s each on 16 vCPUs (AMD EPYC).", "r²SCAN single points without a core hole and with each, in VASP, from a semilocal warm-up, 3 runs (119 to 120 atoms): 2,306 to 3,246 s each on 16 vCPUs (AMD EPYC).", "HSE06 single point without a core hole, in VASP, from a semilocal warm-up, 3 runs (119 to 120 atoms): 1,509 to 2,069 s each on 16 vCPUs (AMD EPYC, Intel Xeon).", "HSE06 single point with a core hole, in VASP, from a semilocal warm-up, 5 runs (119 to 120 atoms): 1,027 to 2,204 s each on 16 vCPUs (AMD EPYC, Intel Xeon).", "PBEsol single points without a core hole and with each, in VASP, from a semilocal warm-up, 3 runs (119 to 120 atoms): 617 to 1,035 s each on 16 vCPUs (AMD EPYC).", "PBEsol single point without a core hole, in VASP, from a semilocal warm-up (120 atoms): 292 s on 16 vCPUs (AMD EPYC)."]}